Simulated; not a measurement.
{"formula": "Sr2Ag4InGe3", "space_group": "P-4m2", "property": "orbital make-up of the electronic states", "method": {"name": "r²SCAN, with Löwdin's projections of the states", "program": "our DFT code", "known_error": "In our tests on 61 crystals, our DFT code and VASP agreed within 0.05 eV on a centre and 1 point on a share nine times in ten, but another choice of orbitals often changes a share by 10 to 60% of itself, and typically moves a centre by 0.1 eV, or by 0.3 for an early metal's d and 0.7 for a metal's p."}, "notes": ["Our DFT code projects the states on free atoms' orbitals, made orthogonal by Löwdin's method, and our own script averages over energy, so counts and shares are approximate.", "A shell's centre is the mean energy of the middle 80% of its filled states, over all its element's atoms, and its marks are the means around their 10% and 90% points. Its count includes its share of the bonds, so a formally empty shell has one too.", "Energies are from the Fermi level, and states are counted down to −12 eV, or −17 for In 5s, In 5p, Ge 4s and Ge 4p. A shell may have gaps between its marks, so its centre is a mean and needn't be a level. Weight in a distant band can pull a mark far out, and the centre too.", "Densities of states are of both spins, and are converged to about 5%, except beside narrow peaks and in dips. Those at the Fermi level are averaged over about 0.1 eV, so beside a steep edge they take in its tail.", "The rest of the states lies in shells that aren't named, such as most elements' outer s, or in no orbital, as between the atoms. Most metals' empty p shells aren't projected on, so their neighbours' counts and shares take in part of that weight.", "The empty d shell of Sr is projected on for the shares, and not for the counts.", "The d shell of Sr is wide enough to take in part of the neighbours' states, so its weight at the Fermi level can be too high.", "These states are calculated without spin–orbit coupling, which would split In 5p."], "structure": {"cell": {"a": 4.445, "c": 11.383}, "sites": [["Sr", "2g", 0, 0.5, 0.2372], ["Ag", "1a", 0, 0, 0], ["Ag", "1b", 0.5, 0.5, 0], ["Ag", "2g", 0, 0.5, 0.6452], ["In", "1c", 0.5, 0.5, 0.5], ["Ge", "1d", 0, 0, 0.5], ["Ge", "2g", 0, 0.5, 0.8708]], "relaxed_in": "r²SCAN", "starting_structure": "a calculated one from the Alexandria database"}, "values": {"filled_shells": {"Ag 4d": {"electrons_per_atom": 9.8, "centre_eV": -5.13, "lower_mark_eV": -5.8, "upper_mark_eV": -4.1}, "In 5s": {"electrons_per_atom": 1.4, "centre_eV": -5.43, "lower_mark_eV": -8.4, "upper_mark_eV": -1.5}, "In 5p": {"electrons_per_atom": 2.3, "centre_eV": -2.84, "lower_mark_eV": -8.0, "upper_mark_eV": -0.4}, "Ge 4s": {"electrons_per_atom": 1.6, "centre_eV": -8.35, "lower_mark_eV": -9.6, "upper_mark_eV": -2.8}, "Ge 4p": {"electrons_per_atom": 3.4, "centre_eV": -2.41, "lower_mark_eV": -5.7, "upper_mark_eV": -0.4}}, "states_at_the_fermi_level_per_eV_per_atom": 0.41, "mean_states_per_eV_per_atom_in_ranges_from_the_fermi_level": {"−1.5 to 0 eV": 0.48, "−0.3 to 0 eV": 0.44, "0 to 0.3 eV": 0.4, "0 to 1.5 eV": 0.31}, "shares_at_the_fermi_level_percent": {"Ge 4p": 48, "Sr 4d": 19, "In 5p": 11, "Ag 4d": 9, "Ge 4s": 3, "In 5s": 2, "the rest": 8}, "states_at_the_fermi_level_per_eV_per_atom_of_its_element": {"Sr 4d": 0.39, "Ag 4d": 0.093, "In 5s": 0.084, "In 5p": 0.44, "Ge 4s": 0.035, "Ge 4p": 0.65}}, "ground_state": {"method": "r²SCAN", "program": "our DFT code", "energy_above_hull_meV_per_atom": 78, "magnetic_order": "none"}, "notes_on_the_results": {"notes": ["Within 1.5 eV of the Fermi level the density of states, per eV and atom and averaged over about 0.1 eV, is highest (0.56) at −0.60 eV. It stays above half of that from −2.68 to +0.78 eV, which reaches beyond those 1.5 eV. Within 1.5 eV of the Fermi level it is lowest (0.20) at the upper end of that range."]}, "run_times": {"this_property": ["Our DFT code, r²SCAN single point with density of states, 2 runs (10 atoms, 192 k-points, 1,350-point k-mesh for the density of states): 30 to 35 s each on 16 vCPUs (AMD EPYC).", "Of these, the runs added for the analysis of the shells (methods run: r²SCAN) used 8.0 vCPU-minutes.", "Of these, the runs added for the analysis of the Fermi level (methods run: r²SCAN) used 9.3 vCPU-minutes.", "A calculation may also rest on runs that weren't added for it."]}}